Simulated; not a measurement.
{"material": "amorphous SiO₂/largely crystalline HfO₂ with an oxide layer of 75% Al and 25% Zr", "family": "dipole layers between amorphous silica and largely crystalline hafnia", "design": {"dopant": "Al", "codopant": "Zr", "share": 25}, "added_cations_1e14_per_cm2": {"Al": 5.44, "Zr": 1.81}, "method": "Learned potentials made this structure. NEP89 quenched the two films, and PET-MAD relaxed them, and then, with every mass set to 25 u, melted the middle of the stack at 5000 K, held it at 3200 K for 4.5 ps, cooled it to 1400 K in 9 ps and then to 100 K, and relaxed it. r²SCAN at 500 eV (PAW, Γ point, dipole correction) then relaxed it for up to 12 steps, towards 0.12 eV/Å. Atoms tagged 0 stayed where the potentials put them, and those tagged 2 moved as one body. The undoped stacks' and crystalline oxides' values were calculated beforehand in the DFT code, with the same PAW files. A threshold shift is the vacuum step of a blank, which is the same stack with a layer of HfO₂, less this stack's.", "check_against_measurements": "This method missed its check: for six elements, differences between mean shifts were 0.32 V off, where 0.25 was allowed and predicting no change gives 0.44. That supports a large change's direction, and not its size. The other quantities are unchecked. Measured with Al alone, in other stacks: +40 mV for each 10¹⁴/cm² (Suarez-Segovia et al., IEEE Electron Device Letters), and +0.12 V for 0.56 nm of its oxide (Zheng et al., IEEE Transactions on Electron Devices, 2022). No measured shift was compared for Zr.", "limits": "There is no silicon channel, gate metal or fixed charge, and the layer was put at the interface by hand. The potentials have no explicit long-range electrostatics. PET-MAD's energies favour large dipoles more than r²SCAN's do, so it probably exaggerates differences between layers. The slab's free faces can set its gap. The melt's height is fixed by an assumed volume for each oxide, which the added thickness mostly repeats.", "note": "This is one small glass. Its step scatters from glass to glass by 0.6 to 1.2 V, depending on the layer, so only the mean of many is a prediction. A state's shares are as the DFT code divides it among the atoms, and another division would give other shares.", "zero_of_the_shifts": "The blank only adds HfO₂ to HfO₂, which should shift nothing, yet its vacuum step lies 0.26 ± 0.05 V from that of the stack with no layer, for an unknown cause. So the zero of these shifts is unsure by about that much, and those from the blank were mostly more negative than the measured ones.", "threshold_shift_of_all_cells_V": {"mean": 0.137, "standard_error": 0.077, "cells": 126, "mean_from_the_stack_with_no_layer": 0.397}, "r2SCAN": {"vacuum_step_hafnia_less_silica_eV": -0.389, "slab_gap_eV": 4.065, "highest_filled_state_shares": {"O": 0.96, "Si": 0.0, "Hf": 0.04, "Al": 0.0, "Zr": 0.0}, "lowest_empty_state_shares": {"O": 0.35, "Si": 0.0, "Hf": 0.27, "Al": 0.01, "Zr": 0.37}, "threshold_shift_V": -1.16, "largest_force_left_eV_per_angstrom": 0.077, "dopants": {"Al": {"effective_coordination_number": 3.86, "oxygen_bond_angstrom": 1.77, "share_of_its_oxygens_on_Si": 0.4, "share_of_its_oxygens_on_Hf": 0.65}, "Zr": {"effective_coordination_number": 4.76, "oxygen_bond_angstrom": 2.051, "share_of_its_oxygens_on_Si": 0.44, "share_of_its_oxygens_on_Hf": 0.56}}, "Si_O_Si_bridges": 40, "oxygens_on_one_Si": 16, "O_O_bonds": 0}, "structure_from_the_learned_potentials": {"cell_angstrom": [10.5, 10.5, 29.0], "elements": "O O Si O O O O O O O Si O O O Si Si O O Si Si O O Si Si O O Si O Si Si O Si Si Si Si Si O Si Si O Si O Si O O O O O Si O O O O O O Si O O O O O O O Si O O Si O O O O O Hf O O Hf O O O O O Hf Hf Hf O Hf O O O O Hf O O O Hf O O Hf Hf O O O O O O O Hf O O O Hf Hf Hf O O O O O O O O Hf O O O Hf Hf Hf O Hf O Hf O O Hf O O O O Hf Hf Hf O O Al Al O O Zr Al O O O O Al O O O Al Al O Zr O O O", "tags": "010111010010110100001001011111000111000000000101000011110111110111111000211212212211112222212211112211211212211121122121221121121222211211221221111111111111111111111", "positions_angstrom": [[8.918, 8.432, 8.461], [3.361, 0.043, 12.539], [9.775, 1.052, 7.227], [7.744, 10.082, 10.266], [9.746, 8.417, 10.851], [5.45, 0.711, 11.103], [4.837, 8.443, 8.059], [8.852, 4.126, 11.713], [6.283, 1.078, 8.675], [0.777, 1.049, 6.64], [6.274, 6.496, 10.967], [5.702, 6.305, 5.631], [0.918, 10.41, 10.796], [4.946, 6.636, 10.064], [7.134, 6.383, 6.503], [3.711, 0.264, 14.1], [3.78, 4.45, 5.376], [2.109, 9.531, 5.515], [1.842, 8.138, 6.356], [5.511, 2.351, 8.029], [6.866, 0.038, 13.668], [2.535, 3.349, 7.329], [4.111, 5.93, 6.026], [7.901, 3.793, 10.426], [6.579, 3.515, 7.806], [1.568, 7.943, 11.861], [0.554, 1.26, 10.009], [2.782, 3.109, 12.528], [0.488, 9.096, 11.625], [8.436, 8.636, 9.976], [4.159, 5.885, 7.65], [8.142, 3.76, 7.529], [2.794, 3.078, 8.899], [9.736, 8.377, 13.998], [2.43, 4.413, 11.645], [10.251, 3.44, 12.234], [8.94, 2.442, 6.928], [2.239, 0.499, 6.213], [9.228, 8.556, 6.87], [8.087, 7.658, 6.101], [5.133, 6.892, 8.494], [8.111, 5.044, 6.503], [3.501, 2.99, 6.065], [4.367, 2.756, 9.098], [4.866, 2.257, 6.555], [10.418, 9.537, 13.092], [2.849, 6.98, 5.708], [6.757, 4.901, 10.803], [3.508, 9.333, 8.388], [3.264, 0.193, 7.494], [6.653, 6.576, 8.045], [2.259, 8.384, 7.925], [7.404, 7.487, 10.419], [3.004, 5.742, 12.324], [0.804, 4.73, 12.1], [4.383, 10.004, 11.367], [0.204, 7.961, 6.413], [2.494, 4.232, 10.03], [7.492, 2.255, 10.573], [6.19, 6.556, 12.568], [5.218, 8.804, 12.01], [4.701, 1.598, 14.338], [8.663, 4.085, 9.039], [6.766, 0.86, 10.196], [3.601, 9.691, 9.967], [0.056, 2.402, 11.035], [5.467, 5.069, 16.004], [1.89, 1.813, 9.313], [8.287, 7.932, 13.449], [9.102, 10.183, 6.618], [2.8, 1.732, 5.282], [9.939, 0.973, 8.847], [10.341, 7.989, 23.291], [5.381, 2.799, 19.606], [7.807, 2.775, 18.609], [6.84, 2.741, 23.293], [6.319, 4.197, 17.149], [1.594, 4.035, 23.665], [3.341, 1.266, 21.904], [1.558, 10.266, 20.103], [10.339, 9.241, 21.707], [3.341, 2.74, 23.291], [2.975, 3.001, 14.503], [0.018, 5.71, 19.249], [8.65, 9.338, 17.911], [10.153, 9.539, 19.569], [8.591, 1.596, 23.718], [3.341, 6.517, 21.906], [6.842, 6.516, 21.905], [8.589, 9.284, 23.665], [8.591, 5.404, 22.193], [6.711, 6.368, 18.615], [10.342, 6.519, 21.902], [1.59, 1.594, 23.716], [1.827, 1.128, 17.141], [4.776, 6.417, 16.556], [10.291, 7.616, 19.328], [7.606, 7.709, 17.371], [3.341, 7.99, 23.292], [5.09, 1.594, 23.717], [5.058, 0.105, 20.064], [8.96, 6.462, 16.81], [10.34, 1.267, 21.905], [5.441, 8.545, 18.219], [10.284, 1.118, 16.104], [5.091, 6.844, 23.717], [4.585, 6.62, 18.531], [6.84, 9.24, 21.709], [10.34, 3.991, 21.711], [4.433, 9.488, 14.778], [6.704, 1.158, 19.405], [7.327, 4.944, 13.238], [6.842, 7.989, 23.292], [1.683, 5.056, 20.081], [9.347, 3.698, 16.321], [5.086, 4.035, 23.666], [8.587, 4.036, 23.667], [4.302, 4.129, 15.386], [6.841, 1.267, 21.905], [3.44, 4.825, 18.016], [8.593, 6.844, 23.718], [5.091, 0.154, 22.192], [8.522, 0.245, 20.063], [2.38, 2.164, 18.773], [3.34, 3.99, 21.707], [3.416, 3.611, 19.637], [6.832, 4.449, 19.444], [1.589, 0.154, 22.19], [4.959, 5.267, 20.054], [5.09, 5.404, 22.193], [5.09, 9.284, 23.666], [8.589, 0.155, 22.192], [6.84, 3.989, 21.709], [2.008, 2.964, 16.319], [3.357, 9.596, 19.546], [1.589, 9.285, 23.663], [6.636, 3.162, 13.165], [8.684, 5.138, 19.967], [3.341, 9.239, 21.708], [10.341, 2.74, 23.293], [10.172, 5.489, 15.579], [1.59, 5.405, 22.193], [1.589, 6.844, 23.717], [0.803, 5.374, 17.425], [9.494, 2.341, 15.152], [1.516, 6.521, 12.872], [0.6, 10.108, 17.829], [3.381, 10.349, 17.54], [5.237, 9.792, 16.738], [9.753, 10.048, 16.689], [9.596, 8.876, 15.493], [9.1, 5.0, 14.035], [10.262, 2.648, 13.623], [7.692, 2.069, 15.401], [7.72, 3.132, 16.864], [6.584, 5.501, 14.965], [1.72, 4.998, 14.978], [2.468, 0.914, 14.952], [6.505, 1.7, 14.054], [2.263, 4.685, 16.699], [3.087, 7.73, 19.144], [6.414, 8.652, 13.668], [6.315, 0.727, 17.515], [6.641, 8.524, 15.812], [0.28, 7.06, 14.084]]}, "structure_after_r2SCAN": {"cell_angstrom": [10.5, 10.5, 29.0], "elements": "O O Si O O O O O O O Si O O O Si Si O O Si Si O O Si Si O O Si O Si Si O Si Si Si Si Si O Si Si O Si O Si O O O O O Si O O O O O O Si O O O O O O O Si O O Si O O O O O Hf O O Hf O O O O O Hf Hf Hf O Hf O O O O Hf O O O Hf O O Hf Hf O O O O O O O Hf O O O Hf Hf Hf O O O O O O O O Hf O O O Hf Hf Hf O Hf O Hf O O Hf O O O O Hf Hf Hf O O Al Al O O Zr Al O O O O Al O O O Al Al O Zr O O O", "tags": "010111010010110100001001011111000111000000000101000011110111110111111000211212212211112222212211112211211212211121122121221121121222211211221221111111111111111111111", "positions_angstrom": [[8.918, 8.432, 8.461], [3.411, -0.071, 12.574], [9.775, 1.052, 7.227], [7.714, 10.061, 10.239], [9.711, 8.433, 10.861], [5.444, 0.701, 11.106], [4.837, 8.443, 8.059], [8.898, 4.09, 11.689], [6.283, 1.078, 8.675], [0.777, 1.049, 6.64], [6.286, 6.47, 10.993], [5.702, 6.305, 5.631], [0.949, 10.372, 10.722], [4.967, 6.609, 10.067], [7.134, 6.383, 6.503], [3.816, 0.172, 14.125], [3.78, 4.45, 5.376], [2.109, 9.531, 5.515], [1.842, 8.138, 6.356], [5.511, 2.351, 8.029], [6.984, -0.023, 13.565], [2.535, 3.349, 7.329], [4.111, 5.93, 6.026], [7.914, 3.772, 10.432], [6.579, 3.515, 7.806], [1.582, 7.869, 11.638], [0.566, 1.25, 10.0], [2.841, 3.056, 12.599], [0.521, 9.06, 11.548], [8.414, 8.622, 9.971], [4.159, 5.885, 7.65], [8.142, 3.76, 7.529], [2.794, 3.078, 8.899], [9.91, 8.307, 14.004], [2.481, 4.331, 11.692], [10.269, 3.394, 12.275], [8.94, 2.442, 6.928], [2.239, 0.499, 6.213], [9.228, 8.556, 6.87], [8.087, 7.658, 6.101], [5.133, 6.892, 8.494], [8.111, 5.044, 6.503], [3.501, 2.99, 6.065], [4.367, 2.756, 9.098], [4.866, 2.257, 6.555], [10.575, 9.456, 13.059], [2.849, 6.98, 5.708], [6.769, 4.87, 10.809], [3.508, 9.333, 8.388], [3.264, 0.193, 7.494], [6.653, 6.576, 8.045], [2.259, 8.384, 7.925], [7.417, 7.448, 10.417], [3.031, 5.694, 12.33], [0.849, 4.662, 12.117], [4.426, 9.947, 11.375], [0.204, 7.961, 6.413], [2.512, 4.194, 10.067], [7.507, 2.234, 10.572], [6.271, 6.515, 12.601], [5.315, 8.758, 11.972], [4.807, 1.497, 14.304], [8.663, 4.085, 9.039], [6.757, 0.851, 10.198], [3.624, 9.667, 9.972], [0.087, 2.354, 11.068], [5.62, 4.906, 16.011], [1.887, 1.811, 9.285], [8.433, 7.884, 13.496], [9.102, 10.183, 6.618], [2.8, 1.732, 5.282], [9.939, 0.973, 8.847], [10.465, 7.753, 23.378], [5.507, 2.603, 19.694], [7.918, 2.591, 18.65], [6.964, 2.506, 23.381], [6.385, 3.978, 17.161], [1.718, 3.799, 23.752], [3.465, 1.03, 21.991], [1.666, 10.037, 20.188], [10.463, 9.005, 21.795], [3.465, 2.504, 23.379], [3.062, 2.936, 14.595], [0.121, 5.504, 19.453], [8.76, 9.153, 17.928], [10.261, 9.336, 19.637], [8.715, 1.36, 23.805], [3.465, 6.281, 21.993], [6.966, 6.28, 21.992], [8.713, 9.049, 23.753], [8.715, 5.168, 22.28], [6.87, 6.128, 18.628], [10.466, 6.283, 21.989], [1.714, 1.358, 23.803], [1.971, 0.939, 17.234], [4.931, 6.242, 16.592], [10.38, 7.412, 19.388], [7.67, 7.561, 17.375], [3.465, 7.754, 23.38], [5.214, 1.358, 23.804], [5.196, -0.118, 20.139], [9.054, 6.45, 16.645], [10.464, 1.032, 21.992], [5.639, 8.328, 18.196], [10.387, 1.03, 16.201], [5.215, 6.608, 23.805], [4.74, 6.412, 18.566], [6.964, 9.004, 21.796], [10.464, 3.755, 21.798], [4.58, 9.406, 14.782], [6.814, 0.958, 19.48], [7.44, 4.904, 13.269], [6.966, 7.753, 23.38], [1.834, 4.848, 20.177], [9.348, 3.579, 16.27], [5.211, 3.799, 23.753], [8.711, 3.8, 23.755], [4.515, 4.003, 15.265], [6.965, 1.031, 21.993], [3.515, 4.663, 18.084], [8.717, 6.608, 23.805], [5.215, -0.082, 22.28], [8.632, 0.033, 20.136], [2.53, 1.957, 18.886], [3.464, 3.754, 21.795], [3.545, 3.434, 19.723], [6.958, 4.243, 19.521], [1.714, -0.081, 22.277], [5.088, 5.075, 20.118], [5.214, 5.169, 22.28], [5.214, 9.048, 23.753], [8.713, -0.081, 22.28], [6.964, 3.753, 21.797], [2.226, 2.775, 16.463], [3.47, 9.413, 19.643], [1.713, 9.049, 23.751], [6.801, 3.104, 13.222], [8.784, 4.927, 20.089], [3.465, 9.003, 21.796], [10.465, 2.504, 23.381], [10.252, 5.339, 15.582], [1.714, 5.169, 22.28], [1.714, 6.608, 23.805], [0.73, 5.106, 17.592], [9.56, 2.173, 15.178], [1.519, 6.505, 12.691], [0.691, 9.976, 17.917], [3.493, 10.137, 17.626], [5.343, 9.639, 16.776], [9.866, 9.932, 16.756], [9.876, 8.852, 15.48], [9.263, 4.942, 13.956], [10.288, 2.548, 13.64], [7.765, 1.854, 15.436], [7.781, 2.917, 16.902], [6.782, 5.4, 15.036], [1.788, 4.781, 15.181], [2.595, 0.784, 15.024], [6.603, 1.61, 14.046], [2.216, 4.476, 16.913], [3.286, 7.553, 19.214], [6.542, 8.606, 13.661], [6.4, 0.564, 17.59], [6.786, 8.464, 15.798], [0.442, 6.978, 14.033]]}, "run_times": ["melt and quench of 2 cells with the learned potential PET-MAD, 64 runs (165 atoms): 2,112 to 6,407 s each on 4 vCPUs (AMD EPYC, Intel Xeon).", "r²SCAN relaxation, 128 runs (165 atoms): 99 to 1,020 s each on 16 vCPUs (AMD EPYC, Intel Xeon).", "HSE06 single point, 3 runs (165 atoms): 383 to 416 s each on 16 vCPUs (AMD EPYC)."]}